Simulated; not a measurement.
{"formula": "Cs2ReBr6", "space_group": "Fm-3m", "property": "relaxed structure and formation energy", "method": {"name": "r²SCAN+rVV10", "program": "dft"}, "notes": ["A learned potential took the relaxation's first steps, and DFT finished it. No distortion of lower symmetry was looked for, except any that an order of spins or orbitals brings, so the crystal may be unstable against one.", "The values with spin–orbit coupling rest on a further run, with no atom moved and the spins started along c. All the others leave it out.", "The hull is built from a list of measured and predicted phases of these elements, in the same method. Most of those were relaxed by a learned potential and then loosely by DFT, which in a few left the potential's cell as it was.", "In our tests the cohesive energies of 22 transition metals missed by 0.4 eV per atom on average, and a compound carries its elements' errors in proportion.", "The formation energy is relative to bcc Cs, hcp Re and solid Br₂.", "Our list of phases has no other structure of this formula, so none was compared.", "Its gap is called direct or indirect in the zone of the magnetic cell, which is twice as large as the crystal's primitive cell and folds its bands.", "Without a U, the gap in r²SCAN+rVV10 of a compound with moments on an open d shell can be several times too narrow.", "The magnetic orders were compared without spin–orbit coupling, which is strong on Re, and can change which is lowest.", "r²SCAN+rVV10 can choose the wrong magnetic order, or give one to a crystal that really has none."], "values": {"formation_energy_eV_per_atom": -1.277, "energy_above_hull_meV_per_atom": 0, "cohesive_energy_eV_per_atom": 3.33, "band_gap_eV": 1.73, "gap_is_direct": false, "least_direct_gap_eV": 1.89, "density_g_per_cm3": 5.14, "volume_Å3_per_atom": 33.42, "magnetic_order": "antiferromagnetic", "kind_of_order_is_decided_in_this_method": true, "net_moment_μB_per_formula_unit": 0.0, "formation_energy_with_spin_orbit_eV_per_atom": -1.267, "band_gap_with_spin_orbit_eV": 1.7, "dimensions_of_bonding": 3, "is_polar": false, "nearest_neighbours_Å": {"Re–Br": 2.52, "Cs–Br": 3.76}, "neighbours": {"Cs": "12 Br at 3.76 Å [CsBr₁₂ cuboctahedron]", "Re": "6 Br at 2.52 Å [ReBr₆ octahedron]", "Br": "1 Re at 2.52 Å and 4 Cs at 3.76 Å"}, "lowest_mixture_of_other_formulas": [{"formula": "CsReBr6", "space_group": "C2/c", "share_of_atoms": 0.444, "formation_energy_eV_per_atom": -0.84, "structure_is_from": "Alexandria"}, {"formula": "CsReBr4", "space_group": "Pbca", "share_of_atoms": 0.333, "formation_energy_eV_per_atom": -1.003, "structure_is_from": "the Materials Project"}, {"formula": "CsBr", "space_group": "Pm-3m", "share_of_atoms": 0.222, "formation_energy_eV_per_atom": -2.06, "structure_is_from": "the Materials Project"}], "energy_above_that_mixture_meV_per_atom": -111}, "structure": {"cell": {"a": 10.636}, "sites": [["Cs", "8c", 0.25, 0.25, 0.25], ["Re", "4a", 0, 0, 0], ["Br", "24e", 0.2373, 0, 0]], "relaxed_in": "r²SCAN+rVV10", "before_relaxation": {"source": "a calculated one, made by putting other elements into a structure from the Materials Project or the Crystallography Open Database and relaxing it with the learned potential PET-OMat", "space_group": "Fm-3m", "cell": {"a": 11.113}, "sites": [["Cs", "8c", 0.25, 0.25, 0.25], ["Re", "4a", 0, 0, 0], ["Br", "24e", 0.2286, 0, 0]]}}, "notes_on_the_results": {"notes": ["The relaxed crystal is itself among the listed phases, one built by analogy with a form of K₂ReBr₆."], "on_the_method": {"known_error": "On compounds with a large volume per atom in our tests, it missed measured formation enthalpies by 0.06 eV per atom and volumes by 1.7% on average. Its competing phases and elements may have used any of our builds. Put on one zero, their energies agreed within 0.13 meV per atom in nine of ten, but about one magnetic run in fifty ended in another state."}}, "run_times": {"relaxation_and_ground_state": ["r²SCAN+rVV10 single point, 8 runs: from 6 s (9 atoms, 3×3×3 k-mesh, light settings) to 21 s (18 atoms, 16 k-points, spin-polarised, light settings) on 4 vCPUs (Intel Xeon), summing to 97 s.", "r²SCAN+rVV10 single point (18 atoms, 64 k-points, spin-polarised): 16 s on 16 vCPUs (Intel Xeon).", "r²SCAN+rVV10 relaxation (9 atoms, 3×3×3 k-mesh, spin-polarised, 6 steps): 19 s on 4 vCPUs (Intel Xeon).", "r²SCAN+rVV10 single point with band energies, 3 runs (18 atoms, spin-polarised): from 11 s (18 k-points, bands at 10 k-points) to 34 s (64 k-points, bands at 29 k-points) on 16 vCPUs (Intel Xeon), summing to 70 s.", "r²SCAN+rVV10+SOC single point with band energies (18 atoms, 18 k-points, bands at 10 k-points): 32 s on 16 vCPUs (Intel Xeon).", "Together these used 39 vCPU-minutes."]}}